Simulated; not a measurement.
{"formula": "Al4SbAs3", "space_group": "P-43m", "property": "core-level shift in X-ray photoemission", "of": {"line": "As 3d", "reference": "arsenic, in space group 166"}, "method": {"name": "r²SCAN without spin–orbit coupling, with a core electron taken out of one atom in a supercell of 32 atoms, and the valence electrons relaxed (ΔSCF). Our own script subtracts the reference crystal's result", "program": "VASP 6.6.1, with our DFT code and pydefect 0.10.1 for a charged supercell's images", "known_error": "In our tests on 31 lines of mostly covalent crystals with a gap and no oxygen or halogen, it missed the measured shifts by 0.3 eV on average, usually too high, and by about 0.9 in diamond, AlN and ZnS, while in ionic oxides most shifts were about 1 eV too high."}, "notes": ["The hole leaves the supercell charged. The screening part includes a correction of +0.26 eV for its periodic images, with the electrons' permittivity of 8.8 that our DFT code gives in r²SCAN.", "Counted from the valence band's top, as the known error's measurements of such crystals are too, a shift tells as much of that top as of the atom's charge. Counted from the Fermi level, as most spectra are, the line would lie higher by up to that top's real distance from the conduction band. The top is r²SCAN's, whose error differs between kinds of state, so a small shift between two crystals with unlike tops may be the functional's.", "If the valence band's top is mainly of the p states of Sb, spin–orbit coupling would raise it, and the shift with it, by tenths of an eV.", "A positive shift is a higher binding energy than the reference's. The initial-state part is from the level's depth in the ground state, and the screening part is positive where the hole is screened less well than in the reference. Satellites, vibrations and surfaces are left out.", "The level's depth is from the crystal's own cell, and the screening part from two runs of the supercell with the same settings, with the hole and without. There the hole's atom is a species of its own, and the others may have softer PAW files.", "The reference was calculated at its measured structure.", "The remaining notes are on the crystal's structure and ground state.", "Without spin–orbit coupling, a narrow gap in r²SCAN+rVV10 of a compound of Sb, Te, Hg or Tl can be too wide as well as too narrow.", "With spin–orbit coupling a gap in r²SCAN+rVV10 is usually too narrow, so it needn't be nearer the real one than the gap without."], "caution": "Some of these results are doubtful; see the notes after them.", "structure": {"cell": {"a": 5.79}, "sites": [["Al", "4e", 0.2591, 0.2591, 0.2591], ["Sb", "1a", 0, 0, 0], ["As", "3c", 0, 0.5, 0.5]], "relaxed_in": "r²SCAN+rVV10", "starting_structure": "an ordered model of a disordered alloy, made by putting other elements into a structure from the Materials Project or the Crystallography Open Database and relaxing it with the learned potential PET-OMat"}, "values": {"binding_energy_from_the_valence_band_top_eV": 40.12, "binding_energy_shift_eV": -1.58, "initial_state_part_eV": -2.09, "screening_part_eV": 0.51, "counted_from": "the valence band's top", "reference_counted_from": "the Fermi level"}, "ground_state": {"method": "r²SCAN+rVV10", "program": "our DFT code", "energy_above_hull_meV_per_atom": 30, "magnetic_order": "none"}, "notes_on_the_results": {"notes": ["In the supercell of the reference, arsenic, the hole raises the Fermi level by 0.2 eV, so these energies may all be too low by up to that much."]}, "run_times": {"this_property": ["Our DFT code, r²SCAN DFPT permittivity and Born charges with their ground state (8 atoms, 256 k-points, 9×9×9 k-mesh for the density and further k-points of its own for the field's response): 50 s on 16 vCPUs (AMD EPYC).", "pydefect, image-charge correction: 2 s on 4 vCPUs (AMD EPYC).", "Its runs, timed or not, include those on its reference."]}}